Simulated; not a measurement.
{"series": "Light impurities in RuTi, between the sites", "what_changes": "the guest", "about": "These values are gathered from the members' own records, and the series may have further members that aren't given here. A pair of members is compared in the methods that have both. The methods disagree on it if two put it in opposite orders, each by more than any stated margin, and it's otherwise too close to tell if one is within that margin. Signs are counted likewise. A percentage is null where the mean size is within the margin. Agreement between methods doesn't show that they're right.", "quantities": [{"quantity": "the static solution energy from the guest's element, in eV", "methods_and_checks": ["Calculated in VASP, in an ideal crystal, at r²SCAN's structures, which began from learned potentials' searches. The other methods are single points. We found no sound measurement for this sort of guest and host, so these values are unchecked."], "members": [{"member": "H", "note": "The guest's element is taken as H₂ gas.", "r²SCAN": 0.5, "r²SCAN+rVV10": 0.49, "PBEsol": 0.38, "RPBE": 0.61}, {"member": "C", "note": "The guest's element is taken as diamond, which is not its standard state.", "r²SCAN": 1.46, "r²SCAN+rVV10": 1.52, "PBEsol": 1.46, "RPBE": 1.27}, {"member": "N", "note": "The guest's element is taken as N₂ gas.", "r²SCAN": -0.21, "r²SCAN+rVV10": -0.3, "PBEsol": -0.39, "RPBE": 0.19}, {"member": "O", "note": "The guest's element is taken as O₂ gas.", "r²SCAN": -1.57, "r²SCAN+rVV10": -1.64, "PBEsol": -1.52, "RPBE": -1.01}, {"member": "F", "note": "The guest's element is taken as F₂ gas.", "r²SCAN": 0.62, "r²SCAN+rVV10": 0.6, "PBEsol": 0.95, "RPBE": 1.15}, {"member": "Cl", "note": "The guest's element is taken as Cl₂ gas.", "r²SCAN": 5.07, "r²SCAN+rVV10": 5.0, "PBEsol": 4.77, "RPBE": 5.13}], "agreement": {"margin": 0.03, "all methods": {"on_each_member's_sign": {"agree": 5, "disagree": 1}, "on_each_pair's_order": {"agree": 15, "disagree": 0}}, "r²SCAN+rVV10 against r²SCAN": {"on_each_member's_sign": {"agree": 6, "disagree": 0}, "on_each_pair's_order": {"agree": 15, "disagree": 0}, "mean_difference": -0.0333, "mean_absolute_difference_as_percent_of_the_mean_size": 3.4, "mean_absolute_difference_in_changes_between_members_as_percent_of_their_mean_size": 2.6}, "PBEsol against r²SCAN": {"on_each_member's_sign": {"agree": 6, "disagree": 0}, "on_each_pair's_order": {"agree": 15, "disagree": 0}, "mean_difference": -0.0367, "mean_absolute_difference_as_percent_of_the_mean_size": 10.4, "mean_absolute_difference_in_changes_between_members_as_percent_of_their_mean_size": 10.3}, "RPBE against r²SCAN": {"on_each_member's_sign": {"agree": 5, "disagree": 1}, "on_each_pair's_order": {"agree": 15, "disagree": 0}, "mean_difference": 0.245, "mean_absolute_difference_as_percent_of_the_mean_size": 19.6, "mean_absolute_difference_in_changes_between_members_as_percent_of_their_mean_size": 14.2}}}, {"quantity": "the static migration barrier in the easiest direction, in eV", "methods_and_checks": [{"for": ["H"], "about": "Calculated in VASP, in an ideal crystal, at r²SCAN's structures, which began from learned potentials' searches. The other methods are single points. A check against measurements of hydrogen in compounds had too few cases for a verdict."}, {"for": ["C", "N", "O"], "about": "Calculated in VASP, in an ideal crystal, at r²SCAN's structures, which began from learned potentials' searches. The other methods are single points. A check against measurements of B, C, N or O in compounds had too few cases for a verdict."}, {"for": ["F", "Cl"], "about": "Calculated in VASP, in an ideal crystal, at r²SCAN's structures, which began from learned potentials' searches. The other methods are single points. We found no sound measurement for this sort of guest and host, so these values are unchecked."}], "members": [{"member": "H", "r²SCAN": 0.36, "r²SCAN+rVV10": 0.36, "PBEsol": 0.31, "RPBE": 0.31}, {"member": "C", "r²SCAN": 1.82, "r²SCAN+rVV10": 1.82, "PBEsol": 1.78, "RPBE": 1.72}, {"member": "N", "r²SCAN": 2.03, "r²SCAN+rVV10": 2.03, "PBEsol": 1.93, "RPBE": 1.82}, {"member": "O", "r²SCAN": 1.86, "r²SCAN+rVV10": 1.89, "PBEsol": 1.78, "RPBE": 1.59}, {"member": "F", "note": "With vacancies in equilibrium, r²SCAN has at most about 10^-5 of the guests as interstitials at 400 °C.", "r²SCAN": 0.64, "r²SCAN+rVV10": 0.67, "PBEsol": 0.56, "RPBE": 0.45}, {"member": "Cl", "note": "With vacancies in equilibrium, r²SCAN has at most about 10^-14 of the guests as interstitials at 400 °C.", "r²SCAN": 1.28, "r²SCAN+rVV10": 1.29, "PBEsol": 1.21, "RPBE": 1.13}], "agreement": {"margin": 0.03, "all methods": {"on_each_member's_sign": {"agree": 6, "disagree": 0}, "on_each_pair's_order": {"agree": 14, "disagree": 1}}, "r²SCAN+rVV10 against r²SCAN": {"on_each_member's_sign": {"agree": 6, "disagree": 0}, "on_each_pair's_order": {"agree": 15, "disagree": 0}, "mean_difference": 0.0117, "mean_absolute_difference_as_percent_of_the_mean_size": 0.9, "mean_absolute_difference_in_changes_between_members_as_percent_of_their_mean_size": 2.0}, "PBEsol against r²SCAN": {"on_each_member's_sign": {"agree": 6, "disagree": 0}, "on_each_pair's_order": {"agree": 14, "disagree": 0, "too_close_to_tell": 1}, "mean_difference": -0.07, "mean_absolute_difference_as_percent_of_the_mean_size": 5.3, "mean_absolute_difference_in_changes_between_members_as_percent_of_their_mean_size": 3.2}, "RPBE against r²SCAN": {"on_each_member's_sign": {"agree": 6, "disagree": 0}, "on_each_pair's_order": {"agree": 14, "disagree": 1}, "mean_difference": -0.162, "mean_absolute_difference_as_percent_of_the_mean_size": 12.1, "mean_absolute_difference_in_changes_between_members_as_percent_of_their_mean_size": 11.7}}}, {"quantity": "log₁₀ of a lone interstitial's diffusivity in m²/s, in the fastest direction at 400 °C, by transition-state theory with the guest's own vibrations", "methods_and_checks": [{"for": ["H"], "about": "Calculated in VASP, in an ideal crystal, at r²SCAN's structures, which began from learned potentials' searches. The other methods are single points. A check against measurements of hydrogen in compounds had too few cases for a verdict."}, {"for": ["C", "N", "O"], "about": "Calculated in VASP, in an ideal crystal, at r²SCAN's structures, which began from learned potentials' searches. The other methods are single points. A check against measurements of B, C, N or O in compounds had too few cases for a verdict."}, {"for": ["F", "Cl"], "about": "Calculated in VASP, in an ideal crystal, at r²SCAN's structures, which began from learned potentials' searches. The other methods are single points. We found no sound measurement for this sort of guest and host, so these values are unchecked."}], "members": [{"member": "H", "r²SCAN": -9.4, "r²SCAN+rVV10": -9.4, "PBEsol": -9.0, "RPBE": -9.1}, {"member": "C", "r²SCAN": -19.9, "r²SCAN+rVV10": -19.9, "PBEsol": -19.7, "RPBE": -19.2}, {"member": "N", "r²SCAN": -21.6, "r²SCAN+rVV10": -21.7, "PBEsol": -20.9, "RPBE": -20.0}, {"member": "O", "r²SCAN": -20.3, "r²SCAN+rVV10": -20.5, "PBEsol": -19.7, "RPBE": -18.3}, {"member": "F", "note": "With vacancies in equilibrium, r²SCAN has at most about 10^-5 of the guests as interstitials at 400 °C.", "r²SCAN": -12.3, "r²SCAN+rVV10": -12.5, "PBEsol": -11.7, "RPBE": -10.8}, {"member": "Cl", "note": "With vacancies in equilibrium, r²SCAN has at most about 10^-14 of the guests as interstitials at 400 °C.", "r²SCAN": -15.9, "r²SCAN+rVV10": -16.0, "PBEsol": -15.4, "RPBE": -14.8}], "agreement": {"margin": 0.3, "all methods": {"on_each_member's_sign": {"agree": 6, "disagree": 0}, "on_each_pair's_order": {"agree": 14, "disagree": 1}}, "r²SCAN+rVV10 against r²SCAN": {"on_each_member's_sign": {"agree": 6, "disagree": 0}, "on_each_pair's_order": {"agree": 15, "disagree": 0}, "mean_difference": -0.1, "mean_absolute_difference_as_percent_of_the_mean_size": 0.6, "mean_absolute_difference_in_changes_between_members_as_percent_of_their_mean_size": 1.8}, "PBEsol against r²SCAN": {"on_each_member's_sign": {"agree": 6, "disagree": 0}, "on_each_pair's_order": {"agree": 14, "disagree": 0, "too_close_to_tell": 1}, "mean_difference": 0.5, "mean_absolute_difference_as_percent_of_the_mean_size": 3.0, "mean_absolute_difference_in_changes_between_members_as_percent_of_their_mean_size": 3.6}, "RPBE against r²SCAN": {"on_each_member's_sign": {"agree": 6, "disagree": 0}, "on_each_pair's_order": {"agree": 14, "disagree": 1}, "mean_difference": 1.2, "mean_absolute_difference_as_percent_of_the_mean_size": 7.2, "mean_absolute_difference_in_changes_between_members_as_percent_of_their_mean_size": 13.0}}}]}